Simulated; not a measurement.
{"material": "VPt₃ on SiGe(001)", "family": "metallic compounds on silicon and germanium", "design": {"semiconductor": "SiGe", "face": "(001)", "contact": "VPt3"}, "name": "VPt₃ on SiGe(001)", "semiconductor": "SiGe", "semiconductor_face": "(001)", "contact": "VPt3", "contact_structure": "relaxed from COD 2311011", "contact_space_group": "I4/mmm", "spin": "none, so any magnetic order is left out", "terminating_element": null, "segregated_element": null, "method": "Periodic cells of alternating semiconductor and contact, each with two interfaces and its own orientation of the contact, which takes the strain. The learned potential PET-MAD chose each cell's endings and arrangement. Our DFT code then relaxed all but the semiconductor's middle in r²SCAN (PAW, 480 eV). A barrier joins r²SCAN's Fermi level to the bulk's HSE06 band edges through the electrostatic potential in that middle, with spin–orbit coupling in the valence edge. It and the interface energy are means of the cell's two interfaces. The interface energy is against the bulk semiconductor and the strained contact, whose strain energy is the learned potential's, at the chemical potentials given, which are in the middle of any range that is left free, and against the pure element for any added atoms. That with no reservoir has each cell at the potentials that favour it least, of those that the two crystals allow. A relaxation has settled once its forces are under 0.12 eV/Å and the next step promises under 0.03 eV, or once they are under 0.35 eV/Å and two steps have gained under 0.03 eV.", "check_against_measurements": {"summary": "This method failed its comparison with measurements on such contacts. Against published barriers of 12 compound contacts on Si and Ge, half of them sputtered nitrides and most with one reading, it was 0.30 eV off (root mean square). The difference between two contacts was 0.36 eV off, which is worse than the 0.26 eV of predicting none, and had the right sign in only 7 of 18 pairs that differ by 0.2 eV or more. Three of the nitrides, including the worst miss, had an amorphous layer at the interface, which the calculation lacks, but it fails without them too. SiGe and interface energies are unchecked. So these values are this method's, and aren't known to be a real contact's.", "properties": {}}, "notes": ["every interface is clean and at 0 K; the search lets the outer 3 to 4 Å of each crystal mix, which for a reactive metal can take up most or all of the contact, as that may be only 11 Å thick", "the search is short and can miss the lowest arrangement, and the barriers have no image lowering or band bending", "the k-mesh is shifted to leave out the zone's centre, so states at a band's very edge aren't sampled; a negative barrier means that the Fermi level lies in the band, and its size is rough", "VASP supplied the band edges' small steps from the k-mesh to the true extrema, and the spin–orbit shift", "SiGe is an ordered crystal, which stands for the alloy with equal parts"], "caution": "Some of these results are doubtful; see the notes after them.", "electron_barrier_eV": 0.69, "hole_barrier_eV": 0.35, "hse06_band_gap_eV": 1.03, "interface_energy_J_per_m2": -0.56, "interface_energy_with_no_reservoir_J_per_m2": -0.21, "values_are": "means over the cells", "cells_without_a_result": 0, "barrier_standard_error_eV": 0.07, "barrier_standard_error_is": "from these cells' scatter", "chemical_potentials_against_the_elements_eV": {"Si": 0.01, "Ge": 0.01, "V": -0.99, "Pt": -0.32}, "cells": [{"contact_face": "(001)", "contact_strains_percent": [1.4, 1.4], "area_angstrom2": 76.9, "formula": "Ge46Pt55Si50V15", "electron_barrier_eV": 0.76, "hole_barrier_eV": 0.27, "interface_energy_J_per_m2": -0.65, "rough_electron_barriers_at_the_semiconductors_upper_and_lower_faces_from_the_field_in_its_middle_eV": [0.84, 0.69], "depth_of_the_deepest_atom_whose_bonding_differs_from_the_bulks_angstrom": 4.0, "k_mesh": [4, 4, 1], "largest_force_eV_per_angstrom": 0.113, "relaxation_settled": true, "thickest_mixed_layer_angstrom": 4.0, "contact_atoms": 70, "contact_atoms_over_3.6_angstrom_from_the_semiconductors": 27, "structure_from_the_learned_potential": {"lattice_angstrom": [[3.921, 7.841, 0.0], [-7.841, 3.921, 0.0], [1.389, 1.51, 39.015]], "species": ["V", "V", "V", "V", "V", "Pt", "Pt", "Pt", "Pt", "Pt", "Si", "Si", "Si", "Si", "Si", "Pt", "Pt", "Pt", "Pt", "Ge", "Pt", "Pt", "Pt", "Pt", "Ge", "Ge", "Pt", "Ge", "Pt", "Ge", "Si", "Si", "Si", "Si", "Si", "Ge", "Ge", "Ge", "Ge", "Ge", "Si", "Si", "Si", "Si", "Si", "Ge", "Ge", "Ge", "Ge", "Ge", "Si", "Si", "Si", "Si", "Si", "Ge", "Ge", "Ge", "Ge", "Ge", "Si", "Si", "Si", "Si", "Si", "Ge", "Ge", "Ge", "Ge", "Ge", "Si", "Si", "Si", "Si", "Si", "Ge", "Ge", "Ge", "Ge", "Ge", "Si", "Si", "Si", "Si", "Si", "Ge", "Ge", "Ge", "Ge", "Ge", "Si", "Si", "Si", "Si", "Si", "Ge", "Ge", "Ge", "Ge", "Ge", "Si", "Si", "Si", "Si", "Pt", "Ge", "Ge", "Pt", "Pt", "Pt", "Ge", "Si", "Ge", "Ge", "Pt", "Pt", "Pt", "Pt", "Pt", "Pt", "Si", "Si", "Si", "Si", "Si", "Ge", "Pt", "Pt", "Pt", "Pt", "Pt", "V", "V", "V", "V", "V", "Pt", "Pt", "Pt", "Pt", "Pt", "Pt", "Pt", "Pt", "Pt", "Pt", "V", "V", "V", "V", "V", "Pt", "Pt", "Pt", "Pt", "Pt", "Pt", "Pt", "Pt", "Pt", "Pt", "Pt", "Pt", "Pt", "Pt", "Pt"], "cartesian_positions_angstrom": [[-2.574, 8.363, -15.103], [-0.308, 5.334, -15.053], [-3.419, 2.952, -15.064], [2.911, 7.676, -15.001], [-5.799, 5.928, -14.936], [-0.8, 2.678, -14.745], [-3.034, 5.766, -14.732], [0.041, 8.24, -14.708], [-6.273, 3.323, -14.605], [2.265, 4.981, -14.41], [-4.346, 7.062, -13.271], [0.852, 3.412, -13.219], [1.186, 6.656, -13.177], [-1.862, 4.233, -13.122], [-0.84, 9.569, -12.941], [-4.24, 4.122, -12.874], [-1.786, 0.976, -12.856], [-3.194, 9.129, -12.824], [-1.182, 6.566, -12.819], [-7.267, 4.077, -12.47], [-5.74, 6.172, -11.445], [-0.699, 3.062, -11.395], [1.048, 7.194, -10.869], [-3.745, 2.215, -10.732], [-4.199, 8.075, -10.783], [-0.472, 5.346, -10.646], [-4.003, 10.554, -10.44], [-3.919, 4.663, -10.381], [-1.777, 7.822, -10.324], [0.047, 1.167, -9.822], [-1.882, 10.054, -9.432], [-2.108, 1.998, -9.075], [-2.197, 5.765, -9.052], [2.036, 6.025, -9.047], [-5.734, 5.8, -8.932], [-1.998, 7.892, -7.74], [1.943, 3.965, -7.707], [1.898, 7.892, -7.569], [-5.8, 3.807, -7.568], [-1.921, 3.875, -7.577], [-0.076, 7.847, -6.262], [-3.864, 3.902, -6.2], [-3.939, 7.871, -6.304], [0.003, -0.002, -6.251], [0.037, 3.922, -6.243], [-3.921, 1.96, -4.852], [-3.921, 5.881, -4.852], [-3.921, 9.802, -4.852], [0.0, 1.96, -4.852], [0.0, 5.881, -4.852], [1.96, 5.881, -3.465], [-1.96, 1.96, -3.465], [-1.96, 5.881, -3.465], [-1.96, 9.802, -3.465], [-5.881, 5.881, -3.465], [1.96, 7.841, -2.079], [-1.96, 3.921, -2.079], [-1.96, 7.841, -2.079], [-5.881, 3.921, -2.079], [1.96, 3.921, -2.079], [-3.921, 7.841, -0.693], [0.0, 0.0, -0.693], [0.0, 3.921, -0.693], [0.0, 7.841, -0.693], [-3.921, 3.921, -0.693], [-3.921, 9.802, 0.693], [0.0, 1.96, 0.693], [0.0, 5.881, 0.693], [-3.921, 1.96, 0.693], [-3.921, 5.881, 0.693], [-1.96, 5.881, 2.079], [-1.96, 9.802, 2.079], [-5.881, 5.881, 2.079], [1.96, 5.881, 2.079], [-1.96, 1.96, 2.079], [-1.96, 7.841, 3.465], [-5.881, 3.921, 3.465], [1.96, 3.921, 3.465], [1.96, 7.841, 3.465], [-1.96, 3.921, 3.465], [0.0, 3.921, 4.852], [0.0, 7.841, 4.852], [-3.921, 3.921, 4.852], [-3.921, 7.841, 4.852], [0.0, 0.0, 4.852], [0.014, 5.863, 6.244], [-3.902, 1.972, 6.231], [-3.927, 5.879, 6.226], [-3.93, 9.8, 6.254], [-0.018, 1.963, 6.274], [-1.934, 9.889, 7.604], [-1.968, 5.76, 7.597], [-5.866, 5.915, 7.642], [1.954, 5.849, 7.682], [-1.995, 1.959, 7.692], [-1.924, 7.807, 8.783], [1.956, 7.815, 9.042], [-5.838, 4.01, 9.074], [1.946, 3.891, 9.118], [-2.023, 3.889, 9.147], [-3.792, 8.056, 10.26], [-0.048, 7.567, 10.396], [0.002, 0.082, 10.46], [-0.038, 3.839, 10.59], [-3.888, 4.139, 10.798], [-1.082, 9.764, 10.895], [-2.875, 6.31, 11.649], [-3.519, 9.849, 11.681], [-0.316, 1.936, 12.054], [-0.404, 5.824, 12.058], [-5.714, 5.113, 12.268], [-1.958, 3.858, 12.36], [1.174, 8.918, 12.432], [2.043, 5.882, 12.463], [-5.178, 2.66, 13.249], [-4.135, 7.608, 13.373], [2.749, 7.869, 14.222], [-6.271, 6.231, 14.421], [-0.041, 8.252, 14.497], [-2.998, 3.586, 14.491], [-2.467, 8.847, 14.504], [-0.493, 5.866, 14.539], [-0.817, 2.562, 14.593], [-6.586, 3.827, 14.682], [-3.407, 5.891, 14.765], [2.306, 5.224, 14.827], [0.439, 4.185, 16.074], [-1.843, 7.076, 16.185], [-3.808, 10.229, 16.224], [-4.866, 4.72, 16.27], [-2.309, 1.644, 16.314], [-1.104, 9.891, 16.453], [-4.5, 7.507, 16.489], [1.128, 6.883, 16.51], [0.337, 1.31, 16.622], [-2.052, 4.43, 16.668], [-3.234, 5.981, 18.368], [2.278, 5.209, 18.275], [-0.069, 8.348, 18.322], [-6.329, 3.612, 18.356], [-0.821, 2.883, 18.376], [-3.59, 3.227, 18.37], [-5.962, 6.41, 18.322], [-0.439, 5.648, 18.333], [-2.804, 8.71, 18.284], [2.704, 7.93, 18.334], [0.741, 4.059, 20.28], [-1.658, 7.187, 20.258], [-3.986, 10.282, 20.29], [-2.4, 1.68, 20.281], [-4.778, 4.812, 20.272], [-2.012, 4.435, 20.271], [-4.385, 7.592, 20.274], [1.172, 6.773, 20.274], [-1.285, 9.884, 20.282], [0.346, 1.258, 20.291], [-0.476, 5.645, 22.168], [-2.859, 8.748, 22.269], [2.696, 7.973, 22.281], [-3.616, 3.278, 22.174], [-5.95, 6.389, 22.215], [-0.83, 2.856, 22.218], [-3.217, 5.979, 22.221], [2.29, 5.21, 22.27], [-0.038, 8.348, 22.171], [-6.356, 3.611, 22.302]]}, "structure_relaxed_in_r2scan": {"lattice_angstrom": [[3.921, 7.841, 0.0], [-7.841, 3.921, 0.0], [1.366, 1.511, 38.98]], "species": ["V", "V", "V", "V", "V", "Pt", "Pt", "Pt", "Pt", "Pt", "Si", "Si", "Si", "Si", "Si", "Pt", "Pt", "Pt", "Pt", "Ge", "Pt", "Pt", "Pt", "Pt", "Ge", "Ge", "Pt", "Ge", "Pt", "Ge", "Si", "Si", "Si", "Si", "Si", "Ge", "Ge", "Ge", "Ge", "Ge", "Si", "Si", "Si", "Si", "Si", "Ge", "Ge", "Ge", "Ge", "Ge", "Si", "Si", "Si", "Si", "Si", "Ge", "Ge", "Ge", "Ge", "Ge", "Si", "Si", "Si", "Si", "Si", "Ge", "Ge", "Ge", "Ge", "Ge", "Si", "Si", "Si", "Si", "Si", "Ge", "Ge", "Ge", "Ge", "Ge", "Si", "Si", "Si", "Si", "Si", "Ge", "Ge", "Ge", "Ge", "Ge", "Si", "Si", "Si", "Si", "Si", "Ge", "Ge", "Ge", "Ge", "Ge", "Si", "Si", "Si", "Si", "Pt", "Ge", "Ge", "Pt", "Pt", "Pt", "Ge", "Si", "Ge", "Ge", "Pt", "Pt", "Pt", "Pt", "Pt", "Pt", "Si", "Si", "Si", "Si", "Si", "Ge", "Pt", "Pt", "Pt", "Pt", "Pt", "V", "V", "V", "V", "V", "Pt", "Pt", "Pt", "Pt", "Pt", "Pt", "Pt", "Pt", "Pt", "Pt", "V", "V", "V", "V", "V", "Pt", "Pt", "Pt", "Pt", "Pt", "Pt", "Pt", "Pt", "Pt", "Pt", "Pt", "Pt", "Pt", "Pt", "Pt"], "cartesian_positions_angstrom": [[-2.551, 8.372, -15.054], [-0.285, 5.331, -15.029], [-3.391, 2.952, -15.052], [2.933, 7.678, -14.973], [-5.797, 5.918, -14.945], [-0.747, 2.688, -14.717], [-3.042, 5.74, -14.73], [0.115, 8.184, -14.713], [-6.247, 3.266, -14.594], [2.315, 5.004, -14.346], [-4.312, 7.06, -13.254], [0.916, 3.405, -13.21], [1.222, 6.669, -13.116], [-1.86, 4.218, -13.098], [-0.768, 9.551, -12.983], [-4.21, 4.098, -12.854], [-1.765, 0.996, -12.834], [-3.094, 9.082, -12.749], [-1.159, 6.527, -12.832], [-7.223, 4.066, -12.459], [-5.721, 6.115, -11.444], [-0.62, 3.08, -11.41], [1.041, 7.22, -10.837], [-3.775, 2.226, -10.718], [-4.227, 8.062, -10.773], [-0.447, 5.344, -10.596], [-3.987, 10.544, -10.441], [-3.94, 4.653, -10.348], [-1.811, 7.792, -10.308], [0.011, 1.179, -9.811], [-1.896, 10.033, -9.408], [-2.146, 1.97, -9.055], [-2.212, 5.736, -9.021], [2.06, 6.027, -9.038], [-5.778, 5.828, -8.92], [-2.001, 7.896, -7.736], [1.93, 3.986, -7.702], [1.894, 7.878, -7.556], [-5.819, 3.789, -7.577], [-1.937, 3.843, -7.556], [-0.075, 7.844, -6.249], [-3.887, 3.907, -6.194], [-3.948, 7.868, -6.3], [0.003, -0.003, -6.238], [0.026, 3.921, -6.232], [-3.921, 1.96, -4.852], [-3.921, 5.881, -4.852], [-3.921, 9.802, -4.852], [0.0, 1.96, -4.852], [0.0, 5.881, -4.852], [1.96, 5.881, -3.465], [-1.96, 1.96, -3.465], [-1.96, 5.881, -3.465], [-1.96, 9.802, -3.465], [-5.881, 5.881, -3.465], [1.96, 7.841, -2.079], [-1.96, 3.921, -2.079], [-1.96, 7.841, -2.079], [-5.881, 3.921, -2.079], [1.96, 3.921, -2.079], [-3.921, 7.841, -0.693], [0.0, 0.0, -0.693], [0.0, 3.921, -0.693], [0.0, 7.841, -0.693], [-3.921, 3.921, -0.693], [-3.921, 9.802, 0.693], [0.0, 1.96, 0.693], [0.0, 5.881, 0.693], [-3.921, 1.96, 0.693], [-3.921, 5.881, 0.693], [-1.96, 5.881, 2.079], [-1.96, 9.802, 2.079], [-5.881, 5.881, 2.079], [1.96, 5.881, 2.079], [-1.96, 1.96, 2.079], [-1.96, 7.841, 3.465], [-5.881, 3.921, 3.465], [1.96, 3.921, 3.465], [1.96, 7.841, 3.465], [-1.96, 3.921, 3.465], [0.0, 3.921, 4.852], [0.0, 7.841, 4.852], [-3.921, 3.921, 4.852], [-3.921, 7.841, 4.852], [0.0, 0.0, 4.852], [0.013, 5.867, 6.238], [-3.903, 1.97, 6.23], [-3.945, 5.879, 6.211], [-3.931, 9.8, 6.24], [-0.02, 1.965, 6.269], [-1.948, 9.887, 7.585], [-1.989, 5.765, 7.561], [-5.872, 5.906, 7.634], [1.962, 5.866, 7.661], [-1.989, 1.974, 7.681], [-1.935, 7.796, 8.772], [1.951, 7.828, 9.035], [-5.844, 3.988, 9.058], [1.926, 3.906, 9.099], [-2.015, 3.916, 9.126], [-3.826, 8.08, 10.253], [-0.074, 7.559, 10.325], [-0.002, 0.098, 10.438], [-0.038, 3.895, 10.558], [-3.893, 4.193, 10.767], [-0.981, 9.758, 10.943], [-2.81, 6.291, 11.637], [-3.481, 9.86, 11.659], [-0.286, 1.98, 12.014], [-0.352, 5.867, 12.048], [-5.747, 5.076, 12.232], [-1.962, 3.88, 12.358], [1.165, 9.057, 12.526], [2.085, 6.077, 12.495], [-5.238, 2.605, 13.291], [-4.057, 7.569, 13.343], [2.745, 7.959, 14.306], [-6.278, 6.188, 14.375], [-0.004, 8.299, 14.555], [-2.991, 3.53, 14.466], [-2.489, 8.829, 14.6], [-0.378, 5.91, 14.551], [-0.792, 2.606, 14.667], [-6.6, 3.819, 14.721], [-3.393, 5.841, 14.759], [2.329, 5.159, 14.774], [0.491, 4.17, 16.088], [-1.824, 7.045, 16.164], [-3.867, 10.216, 16.233], [-4.852, 4.716, 16.258], [-2.298, 1.68, 16.384], [-1.125, 9.905, 16.488], [-4.487, 7.494, 16.513], [1.143, 6.88, 16.53], [0.316, 1.302, 16.657], [-2.047, 4.418, 16.665], [-3.241, 5.969, 18.373], [2.269, 5.186, 18.297], [-0.052, 8.354, 18.339], [-6.336, 3.606, 18.341], [-0.81, 2.894, 18.39], [-3.592, 3.236, 18.372], [-5.959, 6.406, 18.332], [-0.45, 5.66, 18.324], [-2.786, 8.69, 18.282], [2.7, 7.916, 18.36], [0.752, 4.056, 20.279], [-1.646, 7.182, 20.259], [-3.982, 10.278, 20.296], [-2.393, 1.672, 20.285], [-4.779, 4.807, 20.267], [-2.01, 4.42, 20.279], [-4.383, 7.581, 20.27], [1.158, 6.756, 20.285], [-1.272, 9.899, 20.283], [0.344, 1.248, 20.285], [-0.473, 5.639, 22.17], [-2.845, 8.739, 22.242], [2.698, 7.964, 22.26], [-3.613, 3.275, 22.198], [-5.948, 6.363, 22.201], [-0.811, 2.862, 22.211], [-3.224, 5.979, 22.195], [2.311, 5.204, 22.257], [-0.042, 8.356, 22.18], [-6.373, 3.594, 22.29]]}}, {"contact_face": "(100)", "contact_strains_percent": [1.4, 0.1], "area_angstrom2": 61.5, "formula": "Ge35Pt39Si39V10", "electron_barrier_eV": 0.52, "hole_barrier_eV": 0.51, "interface_energy_J_per_m2": -0.52, "rough_electron_barriers_at_the_semiconductors_upper_and_lower_faces_from_the_field_in_its_middle_eV": [0.34, 0.7], "k_mesh": [4, 4, 1], "largest_force_eV_per_angstrom": 0.073, "relaxation_settled": true, "thickest_mixed_layer_angstrom": 1.6, "contact_atoms": 49, "contact_atoms_over_3.6_angstrom_from_the_semiconductors": 20, "structure_from_the_learned_potential": {"lattice_angstrom": [[7.841, 0.0, 0.0], [0.0, 7.841, 0.0], [-1.926, 2.507, 36.654]], "species": ["V", "V", "Pt", "Pt", "Pt", "Pt", "Pt", "Pt", "Si", "Si", "Si", "Si", "Si", "Ge", "Pt", "Pt", "Pt", "Pt", "Pt", "Ge", "Ge", "Ge", "Ge", "Si", "Si", "Si", "Si", "Ge", "Ge", "Ge", "Ge", "Si", "Si", "Si", "Si", "Ge", "Ge", "Ge", "Ge", "Si", "Si", "Si", "Si", "Ge", "Ge", "Ge", "Ge", "Si", "Si", "Si", "Si", "Ge", "Ge", "Ge", "Ge", "Si", "Si", "Si", "Si", "Ge", "Ge", "Ge", "Ge", "Si", "Si", "Si", "Si", "Ge", "Ge", "Ge", "Ge", "Si", "Si", "Si", "Si", "Ge", "Ge", "Ge", "Ge", "Si", "Si", "Si", "Si", "Pt", "Pt", "Pt", "Pt", "Ge", "Ge", "Si", "Si", "Pt", "Pt", "Pt", "Pt", "V", "V", "Pt", "Pt", "V", "V", "Pt", "Pt", "Pt", "Pt", "Pt", "Pt", "V", "V", "Pt", "Pt", "Pt", "Pt", "Pt", "Pt", "V", "V", "Pt", "Pt", "Pt", "Pt", "Pt", "Pt"], "cartesian_positions_angstrom": [[5.854, 1.949, -15.068], [1.959, 1.958, -15.037], [5.875, 5.872, -14.944], [1.906, 5.849, -14.916], [3.904, 3.846, -14.833], [3.893, 0.073, -14.827], [7.771, 3.893, -14.802], [7.82, 7.826, -14.783], [0.075, 1.961, -13.452], [3.869, 1.981, -13.352], [2.049, 7.51, -13.152], [5.819, 7.499, -13.147], [5.739, 4.258, -13.096], [2.129, 4.335, -12.847], [3.99, 5.939, -12.729], [5.813, 1.919, -12.117], [0.007, 7.827, -11.894], [2.074, 1.918, -11.871], [7.767, 3.869, -11.859], [7.842, 5.869, -10.441], [4.024, 1.105, -10.399], [3.964, 6.407, -10.36], [7.732, 1.903, -10.223], [2.037, 1.954, -9.138], [1.97, 5.942, -9.072], [5.908, 5.939, -9.028], [5.756, 1.923, -8.908], [2.01, 3.943, -7.724], [5.832, 3.967, -7.649], [1.95, 7.859, -7.648], [5.905, 7.812, -7.538], [3.902, 3.923, -6.242], [3.9, 0.0, -6.234], [0.017, 3.913, -6.3], [0.03, 0.01, -6.214], [3.921, 5.881, -4.852], [3.921, 1.96, -4.852], [0.0, 5.881, -4.852], [0.0, 1.96, -4.852], [5.881, 1.96, -3.465], [5.881, 5.881, -3.465], [1.96, 1.96, -3.465], [1.96, 5.881, -3.465], [5.881, 3.921, -2.079], [5.881, 0.0, -2.079], [1.96, 3.921, -2.079], [1.96, 0.0, -2.079], [0.0, 0.0, -0.693], [0.0, 3.921, -0.693], [3.921, 0.0, -0.693], [3.921, 3.921, -0.693], [0.0, 1.96, 0.693], [0.0, 5.881, 0.693], [3.921, 1.96, 0.693], [3.921, 5.881, 0.693], [1.96, 5.881, 2.079], [1.96, 1.96, 2.079], [5.881, 5.881, 2.079], [5.881, 1.96, 2.079], [1.96, 0.0, 3.465], [1.96, 3.921, 3.465], [5.881, 0.0, 3.465], [5.881, 3.921, 3.465], [3.921, 3.921, 4.852], [3.921, 0.0, 4.852], [7.841, 3.921, 4.852], [7.841, 0.0, 4.852], [3.92, 5.88, 6.233], [3.922, 1.96, 6.255], [7.841, 5.88, 6.233], [7.842, 1.96, 6.255], [5.88, 5.9, 7.622], [1.96, 5.9, 7.621], [1.961, 1.933, 7.66], [5.882, 1.933, 7.66], [5.876, 3.953, 8.986], [1.956, 3.953, 8.986], [5.882, 7.808, 9.031], [1.961, 7.808, 9.031], [7.836, 3.651, 10.385], [3.915, 3.651, 10.385], [3.921, 0.093, 10.426], [0.001, 0.093, 10.426], [1.953, 4.265, 11.755], [5.873, 4.264, 11.754], [0.005, 1.906, 11.905], [3.925, 1.906, 11.905], [7.84, 5.98, 11.927], [3.919, 5.98, 11.927], [1.966, 0.674, 12.668], [5.887, 0.674, 12.666], [1.968, 6.354, 13.696], [5.889, 6.354, 13.694], [1.97, 2.576, 14.053], [5.89, 2.576, 14.052], [3.932, 4.39, 14.078], [0.012, 4.39, 14.078], [3.93, 0.468, 14.209], [0.008, 0.468, 14.209], [5.89, 0.511, 16.023], [1.971, 0.512, 16.021], [5.888, 4.52, 15.888], [1.966, 4.519, 15.891], [0.009, 2.556, 16.003], [3.931, 2.558, 16.004], [0.007, 6.349, 15.952], [3.928, 6.348, 15.951], [3.935, 4.452, 17.892], [0.012, 4.449, 17.89], [3.93, 0.53, 17.884], [0.008, 0.527, 17.888], [5.893, 6.422, 17.882], [1.968, 6.43, 17.884], [5.893, 2.483, 17.886], [1.969, 2.475, 17.886], [1.964, 0.535, 19.78], [5.899, 0.531, 19.826], [1.975, 4.453, 19.777], [5.892, 4.451, 19.824], [3.938, 2.506, 19.81], [0.006, 2.497, 19.819], [3.932, 6.405, 19.801], [0.002, 6.402, 19.822]]}, "structure_relaxed_in_r2scan": {"lattice_angstrom": [[7.841, 0.0, 0.0], [0.0, 7.841, 0.0], [-1.932, 2.5, 36.642]], "species": ["V", "V", "Pt", "Pt", "Pt", "Pt", "Pt", "Pt", "Si", "Si", "Si", "Si", "Si", "Ge", "Pt", "Pt", "Pt", "Pt", "Pt", "Ge", "Ge", "Ge", "Ge", "Si", "Si", "Si", "Si", "Ge", "Ge", "Ge", "Ge", "Si", "Si", "Si", "Si", "Ge", "Ge", "Ge", "Ge", "Si", "Si", "Si", "Si", "Ge", "Ge", "Ge", "Ge", "Si", "Si", "Si", "Si", "Ge", "Ge", "Ge", "Ge", "Si", "Si", "Si", "Si", "Ge", "Ge", "Ge", "Ge", "Si", "Si", "Si", "Si", "Ge", "Ge", "Ge", "Ge", "Si", "Si", "Si", "Si", "Ge", "Ge", "Ge", "Ge", "Si", "Si", "Si", "Si", "Pt", "Pt", "Pt", "Pt", "Ge", "Ge", "Si", "Si", "Pt", "Pt", "Pt", "Pt", "V", "V", "Pt", "Pt", "V", "V", "Pt", "Pt", "Pt", "Pt", "Pt", "Pt", "V", "V", "Pt", "Pt", "Pt", "Pt", "Pt", "Pt", "V", "V", "Pt", "Pt", "Pt", "Pt", "Pt", "Pt"], "cartesian_positions_angstrom": [[5.862, 1.943, -15.101], [1.946, 1.958, -15.089], [5.91, 5.87, -14.968], [1.896, 5.84, -14.929], [3.925, 3.861, -14.822], [3.9, 0.066, -14.831], [7.763, 3.877, -14.798], [7.832, 7.844, -14.781], [0.049, 1.962, -13.449], [3.897, 1.974, -13.407], [2.061, 7.499, -13.186], [5.842, 7.502, -13.187], [5.777, 4.242, -13.137], [2.133, 4.347, -12.882], [4.025, 5.941, -12.775], [5.811, 1.907, -12.138], [0.023, 7.79, -11.902], [2.073, 1.902, -12.0], [7.78, 3.888, -11.844], [7.84, 5.868, -10.398], [3.98, 1.14, -10.388], [3.954, 6.433, -10.401], [7.767, 1.889, -10.241], [2.05, 1.929, -9.065], [1.991, 5.931, -9.071], [5.878, 5.926, -9.039], [5.765, 1.922, -8.93], [2.006, 3.941, -7.707], [5.837, 3.957, -7.654], [1.937, 7.831, -7.62], [5.897, 7.803, -7.557], [3.91, 3.922, -6.239], [3.904, -0.0, -6.232], [0.011, 3.916, -6.296], [0.012, 0.004, -6.207], [3.921, 5.881, -4.852], [3.921, 1.96, -4.852], [0.0, 5.881, -4.852], [0.0, 1.96, -4.852], [5.881, 1.96, -3.465], [5.881, 5.881, -3.465], [1.96, 1.96, -3.465], [1.96, 5.881, -3.465], [5.881, 3.921, -2.079], [5.881, 0.0, -2.079], [1.96, 3.921, -2.079], [1.96, 0.0, -2.079], [0.0, 0.0, -0.693], [0.0, 3.921, -0.693], [3.921, 0.0, -0.693], [3.921, 3.921, -0.693], [0.0, 1.96, 0.693], [0.0, 5.881, 0.693], [3.921, 1.96, 0.693], [3.921, 5.881, 0.693], [1.96, 5.881, 2.079], [1.96, 1.96, 2.079], [5.881, 5.881, 2.079], [5.881, 1.96, 2.079], [1.96, 0.0, 3.465], [1.96, 3.921, 3.465], [5.881, 0.0, 3.465], [5.881, 3.921, 3.465], [3.921, 3.921, 4.852], [3.921, 0.0, 4.852], [7.841, 3.921, 4.852], [7.841, 0.0, 4.852], [3.922, 5.88, 6.224], [3.922, 1.968, 6.271], [7.842, 5.88, 6.224], [7.842, 1.968, 6.271], [5.882, 5.915, 7.596], [1.961, 5.916, 7.595], [1.962, 1.938, 7.679], [5.882, 1.936, 7.681], [5.877, 3.99, 8.999], [1.957, 3.992, 8.998], [5.884, 7.8, 9.043], [1.964, 7.802, 9.039], [7.84, 3.622, 10.391], [3.917, 3.623, 10.394], [3.923, 0.035, 10.43], [0.006, 0.035, 10.43], [1.955, 4.221, 11.719], [5.878, 4.22, 11.71], [0.007, 1.872, 11.874], [3.926, 1.871, 11.876], [7.848, 5.986, 11.992], [3.923, 5.985, 11.991], [1.968, 0.683, 12.673], [5.889, 0.685, 12.672], [1.972, 6.355, 13.662], [5.89, 6.355, 13.645], [1.972, 2.553, 14.05], [5.893, 2.56, 14.044], [3.927, 4.367, 14.133], [0.017, 4.366, 14.131], [3.933, 0.446, 14.213], [0.009, 0.445, 14.211], [5.892, 0.523, 16.026], [1.972, 0.527, 16.016], [5.892, 4.524, 15.851], [1.969, 4.511, 15.875], [0.008, 2.552, 15.994], [3.934, 2.555, 15.994], [0.018, 6.342, 15.959], [3.923, 6.341, 15.958], [3.938, 4.448, 17.884], [-0.0, 4.446, 17.875], [3.926, 0.525, 17.894], [0.017, 0.52, 17.897], [5.894, 6.421, 17.866], [1.966, 6.423, 17.88], [5.896, 2.469, 17.868], [1.969, 2.467, 17.876], [1.962, 0.518, 19.758], [5.897, 0.522, 19.793], [1.967, 4.443, 19.781], [5.897, 4.439, 19.777], [3.943, 2.517, 19.8], [0.002, 2.495, 19.818], [3.936, 6.374, 19.781], [-0.003, 6.383, 19.814]]}}, {"contact_face": "(001)", "contact_strains_percent": [1.4, 1.4], "area_angstrom2": 61.5, "formula": "Ge32Pt44Si36V12", "electron_barrier_eV": 0.62, "hole_barrier_eV": 0.41, "interface_energy_J_per_m2": -0.41, "k_mesh": [4, 4, 1], "largest_force_eV_per_angstrom": 0.037, "relaxation_settled": true, "thickest_mixed_layer_angstrom": 0.0, "contact_atoms": 56, "contact_atoms_over_3.6_angstrom_from_the_semiconductors": 32, "structure_from_the_learned_potential": {"lattice_angstrom": [[7.841, 0.0, 0.0], [0.0, 7.841, 0.0], [-0.007, -0.009, 36.936]], "species": ["V", "V", "V", "V", "Pt", "Pt", "Pt", "Pt", "Pt", "Pt", "Pt", "Pt", "Pt", "Pt", "Pt", "Pt", "Si", "Si", "Si", "Si", "Ge", "Ge", "Ge", "Ge", "Si", "Si", "Si", "Si", "Ge", "Ge", "Ge", "Ge", "Si", "Si", "Si", "Si", "Ge", "Ge", "Ge", "Ge", "Si", "Si", "Si", "Si", "Ge", "Ge", "Ge", "Ge", "Si", "Si", "Si", "Si", "Ge", "Ge", "Ge", "Ge", "Si", "Si", "Si", "Si", "Ge", "Ge", "Ge", "Ge", "Si", "Si", "Si", "Si", "Ge", "Ge", "Ge", "Ge", "Si", "Si", "Si", "Si", "Ge", "Ge", "Ge", "Ge", "Si", "Si", "Si", "Si", "Pt", "Pt", "Pt", "Pt", "Pt", "Pt", "Pt", "Pt", "Pt", "Pt", "Pt", "Pt", "V", "V", "V", "V", "Pt", "Pt", "Pt", "Pt", "Pt", "Pt", "Pt", "Pt", "V", "V", "V", "V", "Pt", "Pt", "Pt", "Pt", "Pt", "Pt", "Pt", "Pt", "Pt", "Pt", "Pt", "Pt"], "cartesian_positions_angstrom": [[5.886, 1.964, -15.327], [1.965, 5.884, -15.327], [1.963, 1.964, -15.327], [5.883, 5.884, -15.327], [7.842, 7.848, -15.275], [7.842, 3.92, -15.275], [3.922, 7.842, -15.275], [3.922, 3.925, -15.275], [7.842, 5.883, -13.396], [3.922, 1.962, -13.393], [3.922, 5.883, -13.388], [7.842, 1.962, -13.385], [1.962, 7.843, -13.282], [5.883, 3.923, -13.282], [5.883, 7.842, -13.281], [1.962, 3.922, -13.281], [7.843, 7.842, -11.867], [7.843, 3.928, -11.867], [3.922, 7.847, -11.867], [3.922, 3.924, -11.867], [7.842, 1.965, -10.408], [3.921, 5.886, -10.407], [3.921, 1.966, -10.406], [7.842, 5.886, -10.404], [1.96, 1.965, -9.038], [5.882, 1.965, -9.038], [1.962, 5.886, -9.036], [5.881, 5.886, -9.037], [1.962, 3.924, -7.638], [5.883, 7.845, -7.639], [1.961, 7.845, -7.638], [5.882, 3.924, -7.639], [3.922, 3.922, -6.244], [3.922, 0.002, -6.244], [-0.0, 3.922, -6.244], [0.0, 0.002, -6.244], [3.921, 5.881, -4.852], [3.921, 1.96, -4.852], [0.0, 5.881, -4.852], [0.0, 1.96, -4.852], [5.881, 1.96, -3.465], [5.881, 5.881, -3.465], [1.96, 1.96, -3.465], [1.96, 5.881, -3.465], [5.881, 3.921, -2.079], [5.881, 0.0, -2.079], [1.96, 3.921, -2.079], [1.96, 0.0, -2.079], [0.0, 0.0, -0.693], [0.0, 3.921, -0.693], [3.921, 0.0, -0.693], [3.921, 3.921, -0.693], [0.0, 1.96, 0.693], [0.0, 5.881, 0.693], [3.921, 1.96, 0.693], [3.921, 5.881, 0.693], [1.96, 5.881, 2.079], [1.96, 1.96, 2.079], [5.881, 5.881, 2.079], [5.881, 1.96, 2.079], [1.96, 0.0, 3.465], [1.96, 3.921, 3.465], [5.881, 0.0, 3.465], [5.881, 3.921, 3.465], [3.921, 3.921, 4.852], [3.921, 0.0, 4.852], [7.841, 3.921, 4.852], [7.841, 0.0, 4.852], [3.921, 5.88, 6.246], [3.921, 1.959, 6.246], [7.842, 5.88, 6.246], [7.842, 1.959, 6.246], [5.881, 1.955, 7.642], [5.881, 5.876, 7.642], [1.96, 1.956, 7.643], [1.96, 5.876, 7.643], [5.88, 3.914, 9.01], [1.96, 7.835, 9.011], [5.88, 7.834, 9.012], [1.96, 3.914, 9.013], [7.837, 7.837, 10.476], [7.835, 3.917, 10.476], [3.916, -0.004, 10.476], [3.918, 3.917, 10.475], [3.914, 5.878, 11.89], [7.835, 5.878, 11.89], [7.835, 1.957, 11.89], [3.914, 1.957, 11.89], [1.955, 3.918, 11.993], [5.876, 7.838, 11.995], [1.956, 7.838, 11.996], [5.876, 3.918, 11.999], [7.836, 3.918, 13.882], [3.912, 3.918, 13.882], [3.914, -0.003, 13.882], [7.834, -0.002, 13.882], [5.879, 5.875, 13.932], [1.959, 5.874, 13.932], [5.88, 1.954, 13.932], [1.959, 1.954, 13.932], [5.876, 3.916, 15.831], [5.876, 7.837, 15.832], [1.956, 3.916, 15.832], [1.956, 7.837, 15.831], [7.836, 5.876, 15.83], [7.836, 1.955, 15.83], [3.916, 5.876, 15.83], [3.916, 1.955, 15.83], [3.918, 7.836, 17.771], [3.919, 3.915, 17.771], [7.839, 7.835, 17.771], [7.839, 3.916, 17.771], [5.874, 5.877, 17.772], [5.873, 1.957, 17.772], [1.952, 5.878, 17.772], [1.953, 1.956, 17.772], [3.915, 5.875, 19.711], [3.915, 1.954, 19.713], [7.836, 5.875, 19.714], [7.836, 1.954, 19.711], [5.876, 7.835, 19.716], [5.876, 3.914, 19.716], [1.955, 7.835, 19.716], [1.955, 3.914, 19.716]]}, "structure_relaxed_in_r2scan": {"lattice_angstrom": [[7.841, 0.0, 0.0], [0.0, 7.841, 0.0], [-0.007, -0.007, 36.869]], "species": ["V", "V", "V", "V", "Pt", "Pt", "Pt", "Pt", "Pt", "Pt", "Pt", "Pt", "Pt", "Pt", "Pt", "Pt", "Si", "Si", "Si", "Si", "Ge", "Ge", "Ge", "Ge", "Si", "Si", "Si", "Si", "Ge", "Ge", "Ge", "Ge", "Si", "Si", "Si", "Si", "Ge", "Ge", "Ge", "Ge", "Si", "Si", "Si", "Si", "Ge", "Ge", "Ge", "Ge", "Si", "Si", "Si", "Si", "Ge", "Ge", "Ge", "Ge", "Si", "Si", "Si", "Si", "Ge", "Ge", "Ge", "Ge", "Si", "Si", "Si", "Si", "Ge", "Ge", "Ge", "Ge", "Si", "Si", "Si", "Si", "Ge", "Ge", "Ge", "Ge", "Si", "Si", "Si", "Si", "Pt", "Pt", "Pt", "Pt", "Pt", "Pt", "Pt", "Pt", "Pt", "Pt", "Pt", "Pt", "V", "V", "V", "V", "Pt", "Pt", "Pt", "Pt", "Pt", "Pt", "Pt", "Pt", "V", "V", "V", "V", "Pt", "Pt", "Pt", "Pt", "Pt", "Pt", "Pt", "Pt", "Pt", "Pt", "Pt", "Pt"], "cartesian_positions_angstrom": [[5.885, 1.964, -15.306], [1.964, 5.885, -15.306], [1.963, 1.965, -15.306], [5.884, 5.885, -15.306], [7.844, 7.849, -15.27], [7.844, 3.921, -15.27], [3.923, 7.842, -15.27], [3.923, 3.928, -15.27], [7.844, 5.885, -13.356], [3.924, 1.965, -13.355], [3.924, 5.885, -13.347], [7.844, 1.965, -13.346], [1.963, 7.846, -13.296], [5.884, 3.925, -13.296], [5.884, 7.846, -13.295], [1.963, 3.925, -13.295], [7.844, 7.842, -11.87], [7.844, 3.928, -11.87], [3.924, 7.848, -11.87], [3.924, 3.923, -11.87], [7.843, 1.964, -10.412], [3.922, 5.885, -10.411], [3.922, 1.964, -10.408], [7.843, 5.885, -10.406], [1.961, 1.963, -9.035], [5.883, 1.963, -9.036], [1.963, 5.884, -9.034], [5.882, 5.884, -9.035], [1.961, 3.923, -7.647], [5.882, 7.844, -7.649], [1.961, 7.844, -7.647], [5.882, 3.923, -7.649], [3.922, 3.92, -6.248], [3.922, 0.0, -6.248], [0.0, 3.921, -6.248], [0.0, 0.0, -6.248], [3.921, 5.881, -4.852], [3.921, 1.96, -4.852], [0.0, 5.881, -4.852], [0.0, 1.96, -4.852], [5.881, 1.96, -3.465], [5.881, 5.881, -3.465], [1.96, 1.96, -3.465], [1.96, 5.881, -3.465], [5.881, 3.921, -2.079], [5.881, 0.0, -2.079], [1.96, 3.921, -2.079], [1.96, 0.0, -2.079], [0.0, 0.0, -0.693], [0.0, 3.921, -0.693], [3.921, 0.0, -0.693], [3.921, 3.921, -0.693], [0.0, 1.96, 0.693], [0.0, 5.881, 0.693], [3.921, 1.96, 0.693], [3.921, 5.881, 0.693], [1.96, 5.881, 2.079], [1.96, 1.96, 2.079], [5.881, 5.881, 2.079], [5.881, 1.96, 2.079], [1.96, 0.0, 3.465], [1.96, 3.921, 3.465], [5.881, 0.0, 3.465], [5.881, 3.921, 3.465], [3.921, 3.921, 4.852], [3.921, 0.0, 4.852], [7.841, 3.921, 4.852], [7.841, 0.0, 4.852], [3.919, 5.881, 6.254], [3.919, 1.96, 6.254], [7.84, 5.881, 6.254], [7.84, 1.96, 6.254], [5.879, 1.958, 7.643], [5.879, 5.88, 7.643], [1.959, 1.959, 7.644], [1.959, 5.879, 7.644], [5.879, 3.919, 9.02], [1.958, 7.839, 9.021], [5.879, 7.839, 9.022], [1.958, 3.919, 9.023], [7.839, 7.839, 10.486], [7.836, 3.919, 10.486], [3.917, -0.002, 10.486], [3.919, 3.919, 10.486], [3.917, 5.878, 11.913], [7.838, 5.878, 11.913], [7.838, 1.958, 11.913], [3.917, 1.958, 11.913], [1.957, 3.918, 11.968], [5.877, 7.839, 11.968], [1.957, 7.839, 11.971], [5.877, 3.918, 11.972], [7.838, 3.918, 13.891], [3.914, 3.919, 13.891], [3.917, -0.002, 13.891], [7.836, -0.002, 13.891], [5.878, 5.878, 13.926], [1.957, 5.878, 13.926], [5.878, 1.958, 13.926], [1.957, 1.958, 13.926], [5.877, 3.918, 15.801], [5.877, 7.839, 15.802], [1.956, 3.918, 15.803], [1.956, 7.839, 15.801], [7.837, 5.878, 15.814], [7.837, 1.958, 15.815], [3.916, 5.878, 15.815], [3.916, 1.958, 15.814], [3.918, 7.839, 17.746], [3.919, 3.917, 17.746], [7.839, 7.837, 17.746], [7.839, 3.918, 17.746], [5.876, 5.878, 17.747], [5.874, 1.959, 17.747], [1.953, 5.879, 17.747], [1.956, 1.958, 17.747], [3.916, 5.878, 19.689], [3.916, 1.958, 19.693], [7.837, 5.878, 19.694], [7.837, 1.958, 19.689], [5.876, 7.838, 19.679], [5.876, 3.918, 19.679], [1.956, 7.838, 19.679], [1.956, 3.918, 19.679]]}}, {"contact_face": "(110)", "contact_strains_percent": [0.1, -4.4], "area_angstrom2": 61.5, "formula": "Ge37Pt43Si41V12", "electron_barrier_eV": 0.85, "hole_barrier_eV": 0.19, "interface_energy_J_per_m2": -0.67, "k_mesh": [4, 4, 1], "largest_force_eV_per_angstrom": 0.041, "relaxation_settled": true, "thickest_mixed_layer_angstrom": 5.2, "contact_atoms": 55, "contact_atoms_over_3.6_angstrom_from_the_semiconductors": 13, "structure_from_the_learned_potential": {"lattice_angstrom": [[-7.841, 0.0, 0.0], [-3.921, -7.841, 0.0], [1.727, 3.237, 39.341]], "species": ["Pt", "Pt", "Pt", "Pt", "Pt", "Pt", "V", "V", "V", "Si", "Pt", "Pt", "Si", "Si", "Ge", "Pt", "Pt", "Pt", "Si", "Pt", "Ge", "Pt", "Pt", "Pt", "Ge", "Pt", "Ge", "Si", "Si", "Si", "Si", "Ge", "Ge", "Ge", "Ge", "Si", "Si", "Si", "Si", "Ge", "Ge", "Ge", "Ge", "Si", "Si", "Si", "Si", "Ge", "Ge", "Ge", "Ge", "Si", "Si", "Si", "Si", "Ge", "Ge", "Ge", "Ge", "Si", "Si", "Si", "Si", "Ge", "Ge", "Ge", "Ge", "Si", "Si", "Si", "Si", "Ge", "Ge", "Ge", "Ge", "Si", "Si", "Si", "Si", "Ge", "Ge", "Ge", "Ge", "Si", "Si", "Si", "Si", "Si", "Pt", "Pt", "Pt", "Ge", "Si", "Pt", "Pt", "Ge", "Ge", "Si", "Pt", "Pt", "Si", "V", "Pt", "Ge", "Pt", "Pt", "Ge", "V", "Si", "Pt", "Pt", "Pt", "Pt", "Pt", "V", "V", "V", "V", "Pt", "Pt", "Pt", "Pt", "Pt", "Pt", "Pt", "Pt", "Pt", "V", "V", "V", "Pt", "Pt", "Pt"], "cartesian_positions_angstrom": [[-1.537, -1.96, -16.102], [-9.258, -7.18, -16.025], [-5.337, -1.944, -16.095], [-5.445, -4.582, -15.988], [-5.346, -7.193, -15.972], [-9.235, -4.571, -15.939], [-7.369, -3.006, -14.996], [-3.383, -5.899, -14.921], [-3.39, -0.626, -14.846], [-7.774, -0.607, -14.506], [-3.4, -3.261, -14.402], [-7.321, -6.014, -14.021], [-5.238, -4.794, -13.521], [-9.192, -4.392, -13.461], [-5.35, -1.92, -13.52], [-9.859, -7.317, -13.302], [-1.561, -1.716, -12.95], [-7.038, -3.543, -12.591], [-3.228, 0.0, -12.283], [-3.224, -5.006, -12.155], [-0.126, 0.098, -11.686], [-5.878, -5.989, -11.339], [-5.056, -1.202, -11.138], [-9.158, -6.326, -10.719], [-3.103, -2.714, -10.992], [-7.823, -2.039, -10.428], [-7.703, -4.512, -10.387], [-10.459, -5.868, -8.903], [-5.104, -5.889, -9.088], [-1.805, -2.027, -9.003], [-5.975, -1.872, -9.034], [-5.773, -3.923, -7.725], [-5.869, -7.811, -7.724], [-9.84, -3.936, -7.573], [-9.872, -7.811, -7.58], [-3.983, -7.864, -6.217], [-7.839, -7.807, -6.296], [-7.787, -3.95, -6.305], [-3.93, -3.898, -6.201], [-3.921, -5.881, -4.852], [-7.841, -5.881, -4.852], [-7.841, -1.96, -4.852], [-3.921, -1.96, -4.852], [-5.881, -1.96, -3.465], [-1.96, -1.96, -3.465], [-5.881, -5.881, -3.465], [-9.802, -5.881, -3.465], [-9.802, -7.841, -2.079], [-5.881, -7.841, -2.079], [-5.881, -3.921, -2.079], [-1.96, -3.921, -2.079], [-3.921, -3.921, -0.693], [-7.841, -3.921, -0.693], [0.0, 0.0, -0.693], [-3.921, 0.0, -0.693], [-3.921, -1.96, 0.693], [-7.841, -1.96, 0.693], [-3.921, -5.881, 0.693], [-7.841, -5.881, 0.693], [-9.802, -5.881, 2.079], [-5.881, -5.881, 2.079], [-5.881, -1.96, 2.079], [-1.96, -1.96, 2.079], [-1.96, -3.921, 3.465], [-5.881, -3.921, 3.465], [-9.802, -7.841, 3.465], [-5.881, -7.841, 3.465], [-7.841, -7.841, 4.852], [-3.921, -7.841, 4.852], [-3.921, -3.921, 4.852], [-7.841, -3.921, 4.852], [-7.844, -5.876, 6.24], [-3.921, -5.89, 6.227], [-3.929, -1.965, 6.248], [-7.821, -1.956, 6.267], [-1.967, -2.025, 7.631], [-5.87, -5.86, 7.619], [-9.815, -5.923, 7.625], [-5.86, -1.896, 7.701], [-2.019, -0.03, 8.926], [-5.824, -3.899, 9.023], [-9.795, -4.003, 9.026], [-9.735, -7.771, 9.144], [-0.08, -0.059, 10.343], [-7.804, -4.115, 10.383], [-3.855, -3.778, 10.498], [-7.704, -7.731, 10.588], [-4.859, -5.965, 11.366], [-8.456, -2.115, 11.452], [-3.737, -1.858, 11.917], [-7.232, -5.789, 12.037], [-6.157, -2.009, 12.3], [-9.025, -4.211, 12.828], [-3.581, -4.55, 12.858], [-11.433, -7.596, 13.15], [-8.898, -7.359, 13.312], [-1.644, -1.348, 13.568], [-5.373, -6.058, 13.844], [-6.025, -3.678, 14.105], [-3.64, -0.98, 14.912], [-7.109, -1.345, 14.934], [-7.63, -5.908, 14.936], [-8.56, -3.396, 15.055], [-3.306, -3.474, 15.085], [-9.666, -7.51, 16.12], [-5.489, -5.387, 16.23], [-1.864, -0.028, 16.435], [-5.529, -2.597, 16.413], [-9.448, -5.131, 16.625], [-7.707, -1.25, 17.301], [-3.573, -3.989, 17.556], [-7.56, -3.883, 17.641], [-3.653, -1.331, 17.663], [-7.573, -6.524, 17.698], [-3.632, -6.562, 17.84], [-5.631, -0.017, 18.96], [-5.648, -5.212, 19.1], [-1.664, -2.622, 19.07], [-1.631, -0.015, 19.081], [-9.562, -5.246, 19.121], [-5.626, -2.609, 19.019], [-3.651, -6.55, 20.43], [-7.573, -3.924, 20.476], [-3.635, -1.332, 20.455], [-7.559, -1.328, 20.434], [-7.554, -6.552, 20.475], [-3.666, -3.925, 20.449], [-5.604, -2.622, 21.839], [-1.691, -0.036, 21.829], [-9.519, -5.247, 21.907], [-1.684, -2.615, 21.852], [-5.614, -0.043, 21.808], [-5.6, -5.206, 21.85]]}, "structure_relaxed_in_r2scan": {"lattice_angstrom": [[-7.841, 0.0, 0.0], [-3.921, -7.841, 0.0], [1.653, 3.282, 39.238]], "species": ["Pt", "Pt", "Pt", "Pt", "Pt", "Pt", "V", "V", "V", "Si", "Pt", "Pt", "Si", "Si", "Ge", "Pt", "Pt", "Pt", "Si", "Pt", "Ge", "Pt", "Pt", "Pt", "Ge", "Pt", "Ge", "Si", "Si", "Si", "Si", "Ge", "Ge", "Ge", "Ge", "Si", "Si", "Si", "Si", "Ge", "Ge", "Ge", "Ge", "Si", "Si", "Si", "Si", "Ge", "Ge", "Ge", "Ge", "Si", "Si", "Si", "Si", "Ge", "Ge", "Ge", "Ge", "Si", "Si", "Si", "Si", "Ge", "Ge", "Ge", "Ge", "Si", "Si", "Si", "Si", "Ge", "Ge", "Ge", "Ge", "Si", "Si", "Si", "Si", "Ge", "Ge", "Ge", "Ge", "Si", "Si", "Si", "Si", "Si", "Pt", "Pt", "Pt", "Ge", "Si", "Pt", "Pt", "Ge", "Ge", "Si", "Pt", "Pt", "Si", "V", "Pt", "Ge", "Pt", "Pt", "Ge", "V", "Si", "Pt", "Pt", "Pt", "Pt", "Pt", "V", "V", "V", "V", "Pt", "Pt", "Pt", "Pt", "Pt", "Pt", "Pt", "Pt", "Pt", "V", "V", "V", "Pt", "Pt", "Pt"], "cartesian_positions_angstrom": [[-1.441, -1.917, -16.054], [-9.232, -7.142, -16.016], [-5.316, -1.901, -16.074], [-5.385, -4.562, -15.945], [-5.252, -7.171, -15.906], [-9.183, -4.528, -15.934], [-7.311, -2.963, -14.931], [-3.296, -5.867, -14.868], [-3.354, -0.591, -14.783], [-7.714, -0.583, -14.426], [-3.385, -3.223, -14.399], [-7.273, -5.967, -14.05], [-5.252, -4.76, -13.512], [-9.146, -4.374, -13.501], [-5.331, -1.935, -13.49], [-9.693, -7.34, -13.328], [-1.556, -1.731, -12.981], [-7.052, -3.538, -12.537], [-3.22, 0.046, -12.292], [-3.21, -4.986, -12.236], [-0.067, 0.084, -11.671], [-5.816, -5.98, -11.374], [-4.998, -1.203, -11.1], [-9.34, -6.358, -10.718], [-3.089, -2.73, -11.018], [-7.758, -2.088, -10.383], [-7.734, -4.631, -10.392], [-10.507, -5.845, -8.837], [-5.122, -5.888, -9.077], [-1.755, -2.031, -8.988], [-5.938, -1.896, -8.994], [-5.788, -3.946, -7.708], [-5.871, -7.805, -7.733], [-9.849, -3.92, -7.556], [-9.843, -7.809, -7.576], [-3.975, -7.87, -6.223], [-7.823, -7.813, -6.278], [-7.794, -3.948, -6.287], [-3.935, -3.895, -6.185], [-3.921, -5.881, -4.852], [-7.841, -5.881, -4.852], [-7.841, -1.96, -4.852], [-3.921, -1.96, -4.852], [-5.881, -1.96, -3.465], [-1.96, -1.96, -3.465], [-5.881, -5.881, -3.465], [-9.802, -5.881, -3.465], [-9.802, -7.841, -2.079], [-5.881, -7.841, -2.079], [-5.881, -3.921, -2.079], [-1.96, -3.921, -2.079], [-3.921, -3.921, -0.693], [-7.841, -3.921, -0.693], [0.0, 0.0, -0.693], [-3.921, 0.0, -0.693], [-3.921, -1.96, 0.693], [-7.841, -1.96, 0.693], [-3.921, -5.881, 0.693], [-7.841, -5.881, 0.693], [-9.802, -5.881, 2.079], [-5.881, -5.881, 2.079], [-5.881, -1.96, 2.079], [-1.96, -1.96, 2.079], [-1.96, -3.921, 3.465], [-5.881, -3.921, 3.465], [-9.802, -7.841, 3.465], [-5.881, -7.841, 3.465], [-7.841, -7.841, 4.852], [-3.921, -7.841, 4.852], [-3.921, -3.921, 4.852], [-7.841, -3.921, 4.852], [-7.837, -5.877, 6.244], [-3.927, -5.892, 6.223], [-3.929, -1.965, 6.24], [-7.817, -1.955, 6.26], [-1.963, -2.019, 7.607], [-5.865, -5.876, 7.631], [-9.819, -5.921, 7.605], [-5.854, -1.898, 7.687], [-2.042, -0.056, 8.947], [-5.823, -3.892, 9.031], [-9.81, -3.99, 8.998], [-9.706, -7.766, 9.134], [-0.043, -0.027, 10.324], [-7.818, -4.134, 10.359], [-3.849, -3.72, 10.478], [-7.713, -7.719, 10.597], [-4.896, -5.971, 11.358], [-8.464, -2.116, 11.371], [-3.768, -1.831, 11.93], [-7.249, -5.775, 12.047], [-6.199, -1.939, 12.242], [-9.086, -4.239, 12.706], [-3.65, -4.54, 12.789], [-11.506, -7.627, 13.046], [-9.023, -7.332, 13.408], [-1.701, -1.394, 13.516], [-5.418, -6.095, 13.815], [-6.141, -3.665, 13.991], [-3.674, -1.002, 14.9], [-7.204, -1.438, 14.851], [-7.61, -5.929, 14.953], [-8.752, -3.48, 14.921], [-3.509, -3.507, 15.031], [-9.699, -7.494, 16.046], [-5.439, -5.304, 16.144], [-1.908, 0.023, 16.361], [-5.549, -2.525, 16.378], [-9.443, -5.134, 16.592], [-7.714, -1.195, 17.194], [-3.559, -3.946, 17.509], [-7.573, -3.816, 17.535], [-3.678, -1.282, 17.631], [-7.575, -6.465, 17.629], [-3.609, -6.532, 17.734], [-5.648, 0.075, 18.954], [-5.697, -5.103, 19.099], [-1.672, -2.538, 18.994], [-1.61, 0.057, 18.973], [-9.575, -5.148, 19.077], [-5.654, -2.522, 18.957], [-3.685, -6.448, 20.344], [-7.577, -3.848, 20.412], [-3.615, -1.242, 20.394], [-7.564, -1.237, 20.391], [-7.553, -6.472, 20.395], [-3.697, -3.828, 20.412], [-5.603, -2.532, 21.779], [-1.701, 0.051, 21.758], [-9.535, -5.155, 21.752], [-1.698, -2.527, 21.794], [-5.615, 0.035, 21.732], [-5.611, -5.138, 21.814]]}}], "notes_on_the_results": {"notes": ["in 3 of its 4 cells the two crystals have mixed, so the interface isn't abrupt: the barrier there is that of the mixed layer found, and not of the contact's own crystal and face, and the interface energy includes the heat of that reaction, as far as this thin cell and short search let it go", "the search could add or remove atoms at the chemical potentials given, as if from a reservoir, and the interface energy includes what that gained; had the two crystals been their only source, with pure elements left over, the same cells would give −0.21 J/m², or less if those elements reacted in turn"]}, "run_times": ["structure search with the learned potential PET-MAD, 4 runs (123 to 166 atoms): 413 to 923 s each on 16 vCPUs (AMD EPYC, Intel Xeon).", "r²SCAN relaxation in our DFT code, 4 runs (123 to 166 atoms): 98 to 279 s each on 16 vCPUs (AMD EPYC).", "r²SCAN single point in our DFT code (166 atoms): 467 s on 60 vCPUs (AMD EPYC).", "r²SCAN single point in our DFT code, 3 runs (123 to 133 atoms): 129 to 195 s each on 16 vCPUs (AMD EPYC)."]}